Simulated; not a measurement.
{"formula": "C7H18Br2N4OPdS", "space_group": "P-1", "property": "relaxed structure and formation energy", "method": {"name": "r²SCAN+rVV10", "program": "dft", "known_error": "On molecular and organic crystals with hydrogen in our tests, none with a Hubbard U, it put 14 formation energies 0.1 eV per atom below their measured enthalpies, and made volumes 5% too small, on average. Its competing phases and elements may have used any of our builds. Put on one zero, their energies agreed within 0.13 meV per atom in nine of ten, but about one magnetic run in fifty ended in another state."}, "notes": ["The hull is built from a list of measured and predicted phases of these elements, in the same method. Most of those were relaxed by a learned potential and then loosely by DFT, which in a few left the potential's cell as it was.", "In our tests the cohesive energies of 22 transition metals missed by 0.4 eV per atom on average, and a compound carries its elements' errors in proportion.", "The formation energy leaves out zero-point energy, which matters with so much hydrogen, and in our tests those of compounds rich in N–H bonds lay 0.06 to 0.19 eV per atom below their measured enthalpies.", "The cohesive energy is relative to free atoms, and not to free molecules.", "An organic compound can lie far above the hull and still keep, since its bonds change only over high barriers.", "The groups are judged by their atoms' distances, and leave out bonds to metals.", "A label such as N1 counts that element's sites, in the structure's order.", "Our list of phases has no other structure of this formula, so none was compared.", "In a crystal of molecules, the gap in r²SCAN+rVV10 was typically 35 to 45% narrower than by G₀W₀ in our tests."], "structure": {"cell": {"a": 7.435, "b": 8.897, "c": 10.456, "alpha": 81.99, "beta": 88.1, "gamma": 81.28}, "sites": [["N", "2i", 0.0403, 0.2329, 0.4091], ["N", "2i", 0.1182, 0.39, 0.6943], ["N", "2i", 0.1326, 0.3069, 0.4901], ["N", "2i", 0.2062, 0.8841, 0.6168], ["H", "2i", 0.0181, 0.962, 0.7566], ["H", "2i", 0.0388, 0.3909, 0.7754], ["H", "2i", 0.0729, 0.257, 0.3114], ["H", "2i", 0.1354, 0.1353, 0.9641], ["H", "2i", 0.1719, 0.7958, 0.8134], ["H", "2i", 0.2493, 0.9777, 0.7816], ["H", "2i", 0.2497, 0.5413, 0.7725], ["H", "2i", 0.3019, 0.0735, 0.0888], ["H", "2i", 0.2798, 0.4525, 0.3654], ["H", "2i", 0.2842, 0.5482, 0.6036], ["H", "2i", 0.3137, 0.9301, 0.5741], ["H", "2i", 0.3699, 0.1525, 0.9296], ["H", "2i", 0.3664, 0.2513, 0.3848], ["H", "2i", 0.3948, 0.3577, 0.5096], ["H", "2i", 0.4008, 0.3925, 0.7111], ["H", "2i", 0.4379, 0.4471, 0.1559], ["H", "2i", 0.4677, 0.2398, 0.1872], ["H", "2i", 0.4566, 0.6659, 0.9631], ["Pd", "2i", 0.1639, 0.7862, 0.3621], ["C", "2i", 0.055, 0.3184, 0.6063], ["C", "2i", 0.109, 0.8201, 0.5417], ["C", "2i", 0.1589, 0.9052, 0.75], ["C", "2i", 0.262, 0.1559, 0.0034], ["C", "2i", 0.2737, 0.4721, 0.6939], ["C", "2i", 0.3039, 0.3469, 0.4338], ["C", "2i", 0.4419, 0.3409, 0.1145], ["O", "2i", 0.0883, 0.3457, 0.1586], ["S", "2i", 0.2225, 0.3466, 0.0466], ["Br", "2i", 0.2086, 0.7355, 0.132], ["Br", "2i", 0.4317, 0.9295, 0.3376]], "relaxed_in": "r²SCAN+rVV10", "before_relaxation": {"source": "a measured one from the Crystallography Open Database", "space_group": "P-1", "cell": {"a": 7.535, "b": 9.002, "c": 10.554, "alpha": 83.43, "beta": 88.08, "gamma": 81.68}, "sites": [["N", "2i", 0.0334, 0.2319, 0.4132], ["N", "2i", 0.1133, 0.3894, 0.6971], ["N", "2i", 0.1251, 0.3067, 0.4944], ["N", "2i", 0.2085, 0.887, 0.6109], ["H", "2i", 0.0407, 0.9612, 0.7491], ["H", "2i", 0.049, 0.3891, 0.7682], ["H", "2i", 0.0707, 0.2201, 0.3346], ["H", "2i", 0.1317, 0.125, 0.9713], ["H", "2i", 0.1766, 0.8129, 0.7958], ["H", "2i", 0.2463, 0.9738, 0.7732], ["H", "2i", 0.263, 0.5237, 0.7741], ["H", "2i", 0.2723, 0.0735, 0.0838], ["H", "2i", 0.2749, 0.4361, 0.379], ["H", "2i", 0.2747, 0.5385, 0.6216], ["H", "2i", 0.306, 0.9199, 0.5773], ["H", "2i", 0.3405, 0.1336, 0.9446], ["H", "2i", 0.3543, 0.2603, 0.3927], ["H", "2i", 0.3751, 0.3594, 0.5065], ["H", "2i", 0.38, 0.3938, 0.7033], ["H", "2i", 0.4388, 0.4228, 0.1486], ["H", "2i", 0.4553, 0.243, 0.1789], ["H", "2i", 0.4793, 0.6836, 0.9568], ["Pd", "2i", 0.1676, 0.7833, 0.3595], ["C", "2i", 0.0494, 0.3193, 0.6093], ["C", "2i", 0.1134, 0.8199, 0.5374], ["C", "2i", 0.1645, 0.9107, 0.7431], ["C", "2i", 0.2426, 0.1451, 0.0078], ["C", "2i", 0.2709, 0.4679, 0.6992], ["C", "2i", 0.2966, 0.3437, 0.4385], ["C", "2i", 0.4315, 0.3284, 0.1124], ["O", "2i", 0.0849, 0.3361, 0.1645], ["S", "2i", 0.2121, 0.3336, 0.0511], ["Br", "2i", 0.2147, 0.7236, 0.1351], ["Br", "2i", 0.4285, 0.9265, 0.3373]]}}, "values": {"formation_energy_eV_per_atom": -0.2, "energy_above_hull_meV_per_atom": 240, "cohesive_energy_eV_per_atom": 3.98, "band_gap_eV": 3.17, "gap_is_direct": false, "least_direct_gap_eV": 3.19, "density_g_per_cm3": 2.32, "volume_Å3_per_atom": 9.96, "magnetic_order": "none", "covalent_groups_of_non_metals_per_formula_unit": {"C5H12N4": 1, "C2H6OS": 1}, "dimensions_of_bonding": 0, "is_polar": false, "nearest_neighbours_Å": {"N–H": 1.02, "H–C": 1.08, "N–C": 1.32, "O–S": 1.51, "Pd–C": 1.96, "H–Br": 2.41, "Pd–Br": 2.51}, "neighbours": {"N1": "1 H at 1.04 Å, 1 C at 1.33 Å and 1 N at 1.40 Å (C–N–N 116°)", "N2 and N4": "1 H at 1.02 Å and 2 C at 1.32 to 1.46 Å (C–N–C 125 to 132°)", "N3": "2 C at 1.34 and 1.46 Å and 1 N at 1.40 Å", "H1, H4, H5, H6, H7, H8, H9, H10, H12, H13, H14, H15, H16, H17 and H18": "1 C at 1.08 to 1.10 Å", "H2": "1 N at 1.02 Å, facing 1 Br at 2.41 Å (N–H···Br 137°)", "H3": "1 N at 1.04 Å, facing 1 O at 1.69 Å (N–H···O 163°)", "H11": "1 N at 1.02 Å, facing 1 Br at 2.60 Å (N–H···Br 128°)", "Pd": "2 C at 1.96 and 1.99 Å (80° apart) and 2 Br at 2.51 Å [PdC₂Br₂ square, angles 80 to 95°]", "C1 and C2": "2 N at 1.32 to 1.34 Å (119 to 124° apart) and 1 Pd at 1.96 to 1.99 Å", "C3, C5 and C6": "3 H at 1.08 to 1.10 Å and 1 N at 1.46 Å", "C4 and C7": "3 H at 1.09 Å and 1 S at 1.79 to 1.80 Å", "O": "1 S at 1.51 Å", "S": "1 O at 1.51 Å and 2 C at 1.79 and 1.80 Å", "Br1": "1 H at 2.41 Å (bonded to another atom) and 1 Pd at 2.51 Å", "Br2": "1 Pd at 2.51 Å"}, "shortest_distances_of_other_pairs_Å": {"N–Pd": 2.79}, "lowest_mixture_of_other_formulas": [{"formula": "NH4Br", "space_group": "P-43m", "share_of_atoms": 0.353, "formation_energy_eV_per_atom": -0.6, "structure_is_from": "the Materials Project"}, {"formula": "NH3·H2O", "space_group": "Pbca", "share_of_atoms": 0.206, "formation_energy_eV_per_atom": -0.675}, {"formula": "C", "share_of_atoms": 0.191}, {"formula": "NH3", "space_group": "P2_13", "share_of_atoms": 0.118, "formation_energy_eV_per_atom": -0.365, "structure_is_from": "the Materials Project"}, {"formula": "CH4", "space_group": "I-43m", "share_of_atoms": 0.073, "formation_energy_eV_per_atom": -0.258, "structure_is_from": "the Materials Project"}, {"formula": "PdS", "space_group": "P4_2/m", "share_of_atoms": 0.059, "formation_energy_eV_per_atom": -0.469, "structure_is_from": "the Materials Project"}], "energy_above_that_mixture_meV_per_atom": 240}, "measured": ["Measured at 103 K: a = 7.535 Å, b = 9.002 Å, c = 10.554 Å, α = 83.43°, β = 88.08° and γ = 81.68° (Moncada et al., Organometallics, 2006; COD 4074678). The relaxed volume is 3.8% smaller. In the measured cell, the relaxed fractional coordinates put every atom but H within 0.19 Å of its measured place, and every H within 0.40 Å. A measured place of H is often rough, above all where it was found with X-rays, which hardly see H and put it too near the atom that it is bonded to."], "notes_on_the_results": {"notes": ["DFT reaches this structure both by itself and after a learned potential has taken the relaxation's first steps. No distortion of lower symmetry was looked for, except any that an order of spins or orbitals brings, so the crystal may be unstable against one.", "The strongest bonds, judged by their lengths, form separate PdC₅N₄H₁₂Br₂ and C₂H₆OS groups, and the shortest contact between those is H–O at 1.69 Å. Between atoms other than H it is N–O at 2.70 Å.", "The formation energy is relative to N₂ molecules, H₂ molecules, fcc Pd (ferromagnetic in r²SCAN+rVV10, unlike the real metal; the moments lower that metal by about 10 meV per Pd atom), graphite, O₂ molecules, orthorhombic S₈ and solid Br₂.", "No moments survive from a start with parallel spins.", "The band gap is indirect, from a point near k = (−0.3, 0.2, 0.5) to the zone-boundary point k = (0.5, 0, 0). The least direct gap lies at the zone-boundary point k = (0.5, 0, 0). Here k is in the reciprocal axes of the conventional cell."]}, "run_times": {"relaxation_and_ground_state": ["The learned potential PET-MAD, first guess at the structure, which DFT may not use (68 atoms): 29 s on 4 vCPUs (Intel Xeon).", "r²SCAN+rVV10 single point, 2 runs (68 atoms, spin-polarised): 20 s (12 k-points) and 22 s (18 k-points) on 16 vCPUs (Intel Xeon).", "r²SCAN+rVV10 relaxation, 5 runs (68 atoms): from 15 s (18 k-points, 2 steps) to 44 s (12 k-points, 14 steps) on 16 vCPUs, summing to 2.4 min.", "r²SCAN+rVV10 single point with band energies, 2 runs (68 atoms, 18 k-points): 42 s (bands at 65 k-points) and 58 s (bands at 45 k-points) on 16 vCPUs (Intel Xeon).", "Together these used 78 vCPU-minutes."]}}